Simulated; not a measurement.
{"formula": "CuInTe2", "space_group": "I-42d", "property": "an insulator's quasiparticle gap, as photoemission measures it", "method": {"name": "G₀W₀, starting from the crystal as relaxed in r²SCAN+rVV10", "program": "dft", "settings": {"start": "HSE06"}, "as_run": ["G₀W₀ from HSE06, by the DFT code, on the structure that r²SCAN+rVV10 relaxed in the DFT code, with the screening's full dependence on frequency and without spin–orbit coupling or phonons."], "by_quantity": ["band gap, least direct gap: G₀W₀ from HSE06"], "in_general": "One step of many-body perturbation theory corrects a starting functional's band edges for screened exchange and correlation. Excitons, phonons and spin–orbit coupling, which usually lower absorption edges, are left out. Started from r²SCAN it averaged 0.1 eV above 24 simple solids' measured gaps, and started from HSE06 0.3, scattering by 0.2. Those tests extrapolated the basis, where this calculation takes the DFT code's correction for it, and their errors needn't hold where compact d or f levels form a band edge. The DFT code calculates the quasiparticle levels. Our own scripts extrapolate them in k-points, apply the DFT code's correction for the incomplete basis, interpolate the corrections onto the crystal's denser bands, and for heavy atoms may estimate spin–orbit coupling from its effect in r²SCAN."}, "notes": ["G₀W₀ from HSE06, by the DFT code, on the structure that r²SCAN+rVV10 relaxed in the DFT code, with the screening's full dependence on frequency and without spin–orbit coupling or phonons."], "caution": "Some of these results are doubtful; see the notes after them.", "values": {"band_gap_by_G₀W₀_from_HSE06_in_eV": 1.23, "least_direct_gap_by_G₀W₀_from_HSE06_in_eV": 1.23, "excess_of_the_least_direct_gap_over_the_band_gap_by_G₀W₀_from_HSE06_in_eV": 0}, "structure": {"cell": {"a": 6.199, "c": 12.415}, "sites": [["Cu", "4a", 0, 0, 0], ["In", "4b", 0, 0, 0.5], ["Te", "8d", 0.2156, 0.25, 0.125]], "relaxed_in": "r²SCAN+rVV10", "starting_structure": "a measured one from the Crystallography Open Database"}, "notes_on_the_results": {"notes": ["Band gap by G₀W₀: 1.23 eV, direct, at Γ.", "In HSE06, G₀W₀'s two edge states lie 1.02 eV apart. With bare exact exchange in place of HSE06's exchange and correlation they would lie 6.6 eV apart, so screening takes back 5.4 eV. The quasiparticles' weights Z are 0.76 at the top and 0.80 at the bottom.", "Convergence: 75 k-points, with the screening and the empty bands cut off at 100 eV, give an unconverged 1.00 eV between the final edge states. Extrapolating the mesh, from 32 and 75 points, changes that by +0.03 eV. The DFT code's own correction for the incomplete basis, taken from two further runs on that finer mesh, one without it and one with it and with the program's own choice of bands and screening cutoff, changes those states' separation by +0.20 eV. The numerical error is about ±0.25 eV, mostly from the basis. That error's share from the basis isn't measured for this crystal, but is taken as 40% of the correction, and at least 0.25 eV.", "The compact d levels of Cu converge very slowly with the basis in GW, so where they form a band edge, the gap rests on the DFT code's correction for that basis, and may be off by a few tenths of an eV. Spin–orbit coupling narrows r²SCAN's gap by 0.18 eV."], "on_the_method": {"caveats": ["The compact d levels of Cu converge very slowly with the basis in GW, so where they form a band edge, the gap rests on the DFT code's correction for that basis, and may be off by a few tenths of an eV.", "The numerical error is about ±0.25 eV, mostly from the basis. That error's share from the basis isn't measured for this crystal, but is taken as 40% of the correction, and at least 0.25 eV."], "uncertainty_of_the_calculation": {"band gap": "0.25 eV"}}}, "run_times": {"this_calculation": ["G₀W₀@HSE06 quasiparticle energies with their ground state (8 atoms, 32 k-points, 606 bands, 100 eV screening cutoff): 4.5 min on 16 vCPUs (AMD EPYC).", "G₀W₀@HSE06 quasiparticle energies with their ground state (8 atoms, 75 k-points, 606 bands, 100 eV screening cutoff): 11 min on 60 vCPUs (Intel Xeon).", "G₀W₀@HSE06 quasiparticle energies without the basis correction, with their ground state (8 atoms, 75 k-points, 606 bands, 100 eV screening cutoff): 3.3 min on 16 vCPUs (Intel Xeon).", "G₀W₀@HSE06 quasiparticle energies with the basis correction, with their ground state (8 atoms, 75 k-points, 374 bands, 100 eV screening cutoff): 2.5 min on 16 vCPUs (Intel Xeon).", "r²SCAN+rVV10 single point with band energies (8 atoms, 5×5×5 k-mesh, bands at 15 k-points): 24 s on 4 vCPUs (Intel Xeon).", "r²SCAN single point, 2 runs (8 atoms): 7 s (36 k-points) and 16 s (144 k-points) on 4 vCPUs (Intel Xeon).", "r²SCAN single point with band energies, 3 runs (8 atoms): from 11 s (75 k-points, bands at 7 k-points) to 38 s (5×5×5 k-mesh, bands at 61 k-points) on 4 vCPUs (Intel Xeon), summing to 63 s.", "r²SCAN+SOC single point with band energies (8 atoms, 75 k-points, with a search for the band edges over many further k-points): 2.5 min on 16 vCPUs (Intel Xeon).", "r²SCAN+SOC single point with band energies (8 atoms, 75 k-points, bands at 7 k-points): 65 s on 4 vCPUs (Intel Xeon).", "Together these used 15 vCPU-hours."]}}